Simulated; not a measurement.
{"step": "N• + H₂ → N–H + H", "site": "a dangling bond on N, backed by two Al and one Ga", "place": "0.8 Å into the Al₀.₂₅Ga₀.₇₅N from interface 2, the N face, (000-1), of Al₀.₂₅Ga₀.₇₅N under SiO₂", "stack": "SiO₂ on the polar faces of Al₀.₂₅Ga₀.₇₅N", "series": ["the step X• + H₂ → X–H + H (X is the site's own atom), at the dangling bonds in a stack of SiO₂ on the polar faces of Al₀.₂₅Ga₀.₇₅N"], "model": "The clean cell has 266 atoms and is 11.5 × 11.5 Å in the plane. It repeats 12 Å of Al₀.₂₅Ga₀.₇₅N and 13 Å of amorphous SiO₂, with no vacuum. In the plane the Al₀.₂₅Ga₀.₇₅N has r²SCAN's lattice constant of GaN (a = 3.184 Å). About a quarter of each plane's cations are Al, at random, but its band edges are an ordered alloy's. The film is one small, fully bonded network of about 2.3 g/cm³, which stands in for the glass. Interface 1 has nine Ga–O and three Al–O bonds to the film. Interface 2 has seven N–Si and four N–Ga bonds to the film, with four Ga atoms in the film beside it. Both faces' bonding was chosen by counting electrons, to fill every bond and to offset the crystal's polarisation. The cell has one threefold Al atom and three threefold O atoms. The cell began with the bonds of a model of SiO₂ on the polar faces of GaN. That is one of 48 networks that were annealed by switching bonds under a model of springs, with six H atoms on chosen sorts of site. The learned potential PET-MAD relaxed the lowest, and r²SCAN chose among eight for a low energy, a clean gap, a small field in the channel and a usual density. The cell was aged until 47 anneals and pushes with PET-MAD proposed nothing that r²SCAN put 0.01 eV lower. r²SCAN then relaxed its atoms and its period. A real interface has many local structures, and this is only one.", "method": "Plane-wave PAW DFT in our DFT code, with waves that fade out about a cutoff of 510 eV and end at 561, the one k-point (¼, ¼, ¼) and 0.01 eV of Gaussian smearing. A model of springs sketched routes for this step, with its possible partners and the sides from which they meet. A learned potential followed those, and proposed 2 routes. The meta-GGA r²SCAN took a single point at each one's top, and relaxed the ends of each, with all atoms free in a fixed lattice. It ran a climbing-image nudged elastic band of five inner images on 1 of them. The screened hybrid HSE06 then relaxed that route's ends and band again. The values in the double range-separated hybrid HISS and the long-range corrected hybrid LC-ωPBE are single points on HSE06's structures. The values in r²SCAN+rVV10 and the GGA RPBE are single points on r²SCAN's structures. The periodic images of each stage's fitted dipole are removed by this study's own model of layered dielectrics. Every functional's start, top and end were solved with a search for lower electronic states. This is one step at one site of one model, and another mechanism can be lower. The energies have no vibrations, tunnelling or temperature.", "known_errors": "Against 10 measured activation energies of H₂'s reaction with dangling bonds and of the H's loss, with zero-point terms, HSE06 was 0.35 eV off on average (16% of their size). That missed our marks, but beat predicting no change between like cases. The others' mean misses were: HISS 0.36 eV (17%), r²SCAN 0.39 eV (18%). At the Si and Ge of a channel, its barriers counted from H₂ in the gas were on average 0.33 eV too low (21%), and its energies to free an H atom 0.48 eV too high (18%). Some of the measured barriers count from H₂ dissolved in the oxide, which could move that first error by 0.1 eV (6%) either way. Those are all in Si, SiGe, SiC or SiO₂, and no other material's, passivant's or step's energy was checked. In 162 cases drawn at random, a wider search from another seed found a top over 0.1 eV lower in r²SCAN for 11, by up to 1.05 eV (65% of its barrier). In 124 cases, VASP's r²SCAN barrier on the same structures differed by 0.01 eV on average (0.9%). A site alone was relaxed once from the clean stack's structure, with no search for lower forms. ", "conventions": "The reaction energy is the end's less the start's. Each is this route's own local minimum, with the reactants or the products side by side, and their lowest form can lie well under it. Atoms keep their numbers in the clean stack, but for added ones and the site's own H, which follow those, and z runs across the layers. Each near atom is given in one periodic image, so a bond may cross the cell's edge. An IAO charge is an atom's charge in our DFT code's intrinsic atomic orbitals.", "bonds_in_HSE06": {"broken": ["H267–H268"], "formed": ["N15–H267"]}, "barrier_eV": {"HSE06": 0.07, "HISS": 0.16, "LC-ωPBE": 0.15, "r²SCAN": 0.05, "r²SCAN+rVV10": 0.05, "RPBE": 0.0}, "reverse_barrier_eV": {"HSE06": 0.64, "HISS": 0.74, "LC-ωPBE": 0.81, "r²SCAN": 0.55, "r²SCAN+rVV10": 0.56, "RPBE": 0.4}, "reaction_energy_eV": {"HSE06": -0.58, "HISS": -0.58, "LC-ωPBE": -0.66, "r²SCAN": -0.49, "r²SCAN+rVV10": -0.51, "RPBE": -0.4}, "eV over the neutral dangling bond alone and H₂ in the gas": {"start": {"HSE06": 0.68, "HISS": 0.6, "LC-ωPBE": 0.65, "r²SCAN": 0.6, "r²SCAN+rVV10": 0.49, "RPBE": 1.09}, "top": {"HSE06": 0.75, "HISS": 0.77, "LC-ωPBE": 0.8, "r²SCAN": 0.66, "r²SCAN+rVV10": 0.54, "RPBE": 1.09}, "end": {"HSE06": 0.1, "HISS": 0.03, "LC-ωPBE": -0.01, "r²SCAN": 0.11, "r²SCAN+rVV10": -0.02, "RPBE": 0.69}}, "eV over the neutral passivated site alone and a free H atom": {"start": {"HSE06": 0.97, "HISS": 0.95, "LC-ωPBE": 1.04, "r²SCAN": 0.7, "r²SCAN+rVV10": 0.63, "RPBE": 1.02}, "top": {"HSE06": 1.04, "HISS": 1.11, "LC-ωPBE": 1.19, "r²SCAN": 0.75, "r²SCAN+rVV10": 0.68, "RPBE": 1.02}, "end": {"HSE06": 0.4, "HISS": 0.37, "LC-ωPBE": 0.38, "r²SCAN": 0.2, "r²SCAN+rVV10": 0.12, "RPBE": 0.62}}, "reaction_energy_between_the_separated_parts_eV": {"HSE06": -0.29, "HISS": -0.34, "LC-ωPBE": -0.39, "r²SCAN": -0.1, "r²SCAN+rVV10": -0.14, "RPBE": 0.07}, "agreement_of_the_functionals": {"spread_of_the_barrier": "0.16 eV, where HSE06's barrier is 0.07 eV", "all_give_the_reaction_energy_one_sign": true}, "paths": {"HSE06": {"distance_along_it_angstrom": [0.0, 0.2, 0.76, 1.03, 1.32, 1.6, 1.88], "uncorrected_energy_eV": [0.0, 0.01, 0.07, -0.11, -0.49, -0.57, -0.58], "lengths_angstrom": {"N15–H267": [2.23, 2.08, 1.59, 1.24, 1.05, 1.03, 1.03], "H267–H268": [0.74, 0.75, 0.79, 0.98, 1.36, 1.61, 1.66]}}, "r²SCAN": {"distance_along_it_angstrom": [0.0, 0.19, 0.53, 0.75, 1.11, 1.39, 1.71], "uncorrected_energy_eV": [0.0, 0.01, 0.04, 0.05, -0.24, -0.46, -0.49], "lengths_angstrom": {"N15–H267": [2.22, 2.08, 1.8, 1.6, 1.14, 1.05, 1.04], "H267–H268": [0.74, 0.75, 0.76, 0.79, 1.1, 1.43, 1.62]}}}, "hydrogen's_vibrations_in_r²SCAN": {"moving_atoms_with_all_others_held": ["H267", "H268"], "harmonic_modes_per_cm": {"start": [315, 423, 473, 542, 743, 4306], "top": ["244i", 467, 539, 742, 816, 3225], "end": [260, 545, 656, 974, 1028, 3044], "H₂ in the gas": [4437]}, "zero_point_energy_to_add_eV": {"barrier": {"H": -0.063, "D": -0.044}, "top_over_H₂_in_the_gas": {"H": 0.08, "D": 0.06}, "reverse_barrier": {"H": -0.045, "D": -0.032}, "reaction_energy": {"H": -0.018, "D": -0.013}}}, "rates": {"about": "Estimates as (kT/h) exp(−barrier/kT), with any zero-point term above, and with no entropy or tunnelling. They are for atoms that already lie as at that end, so the supply of a reactant isn't in them. A barrier under 0.15 eV has none, nor has a path with no top between its ends, or an end that is held or that lies over a dip. The isotope ratio is from the harmonic partition functions of the modes above. An error of 0.1 eV is a factor of 18 at 125 °C, and of 6 at 400 °C.", "reverse at 125 °C": {"log10_per_second": {"HSE06": 5.4, "HISS": 4.1, "LC-ωPBE": 3.2, "r²SCAN": 6.5, "r²SCAN+rVV10": 6.4, "RPBE": 8.4}, "spread_in_decades": 5.2, "rate_over_that_with_D_for_every_moving_H": 1.6}, "reverse at 400 °C": {"log10_per_second": {"HSE06": 8.7, "HISS": 7.9, "LC-ωPBE": 7.4, "r²SCAN": 9.4, "r²SCAN+rVV10": 9.3, "RPBE": 10.5}, "spread_in_decades": 3.1, "rate_over_that_with_D_for_every_moving_H": 1.5}}, "electrons_in_HSE06": {"gap of Al₀.₂₅Ga₀.₇₅N, eV": 3.72, "start": {"iao_charges": {"H267": 0.04, "H268": -0.01, "N15": -0.69}, "hirshfeld_spins": {"N15": 0.72}, "localised orbitals over the valence edge of Al₀.₂₅Ga₀.₇₅N": [{"eV": 2.53, "spin": "down", "filling": 0.0, "largest_shares": {"N15": 0.65}}]}, "top": {"iao_charges": {"H267": 0.05, "H268": 0.09, "N15": -0.76}, "hirshfeld_spins": {"N15": 0.57, "H268": 0.15}, "localised orbitals over the valence edge of Al₀.₂₅Ga₀.₇₅N": [{"eV": 2.67, "spin": "down", "filling": 0.0, "largest_shares": {"N15": 0.49, "H268": 0.17, "H267": 0.09}}]}, "end": {"iao_charges": {"H267": 0.3, "H268": 0.01, "N15": -0.93}, "hirshfeld_spins": {"H268": 0.62}, "localised orbitals over the valence edge of Al₀.₂₅Ga₀.₇₅N": [{"eV": 0.8, "spin": "up", "filling": 1.0, "largest_shares": {"H268": 0.57, "O164": 0.13}}]}}, "ends_in_HSE06": {"start": [{"atom": "H267", "bonds_angstrom": {"H268": 0.745}}, {"atom": "H268", "bonds_angstrom": {"H267": 0.745}}, {"atom": "N15", "bonds_angstrom": {"Al22": 1.88, "Al30": 1.887, "Ga29": 1.933}, "bond_angles_degrees": [116.8, 119.3, 119.4]}], "end": [{"atom": "H267", "bonds_angstrom": {"N15": 1.032}}, {"atom": "H268", "bonds_angstrom": {}}, {"atom": "N15", "bonds_angstrom": {"H267": 1.032, "Al22": 1.892, "Al30": 1.901, "Ga29": 1.947}, "bond_angles_degrees": [102.6, 103.6, 104.9, 112.7, 115.4, 115.6]}]}, "near_atoms_in_HSE06_angstrom": {"start": {"H268": [0.02, -0.31, 0.0], "H267": [-0.32, 0.34, 0.14], "O164": [1.8, -1.08, -0.54], "N15": [0.17, 0.69, 2.29], "O166": [-1.16, 2.12, -0.01], "O253": [-1.43, -1.8, -1.18], "O216": [2.03, 1.53, 0.05], "O255": [-2.77, 0.1, -0.13], "Ga29": [-0.3, -1.18, 2.44], "Si179": [2.81, 0.08, -0.14], "O240": [-1.45, 0.48, -2.39], "Si192": [-2.53, -1.48, -0.03], "Ga161": [1.27, -2.75, -0.02], "Si208": [-2.64, 1.61, 0.33], "Si188": [-1.32, -1.12, -2.67], "N3": [1.06, -2.43, 1.92], "Al22": [1.97, 1.19, 2.49], "Al30": [-1.12, 2.01, 2.65], "N14": [-2.83, 1.45, 2.09], "N44": [-0.32, -1.16, 4.44], "N37": [2.01, 1.12, 4.43], "N45": [-1.16, 1.94, 4.54], "Ga60": [0.19, 0.64, 5.06]}, "top, those over 0.1 Å from the start": {"H268": [0.0, 0.0, 0.0], "H267": [-0.06, 0.41, 0.68], "O164": [1.72, -1.02, -0.53]}, "end, those over 0.1 Å from the start": {"H268": [-0.11, 0.16, -0.46], "H267": [0.12, 0.77, 1.07], "O164": [1.71, -1.0, -0.48], "N15": [0.17, 0.7, 2.1]}}, "run_times": ["r²SCAN relaxation in our DFT code (266 atoms): 43 s on 16 vCPUs (AMD EPYC).", "r²SCAN single point with a search for lower states in our DFT code, 5 runs (265 to 267 atoms): 146 to 395 s each on 16 vCPUs (AMD EPYC, Intel Xeon).", "sketches of the reaction's routes from a model of springs: 5 s on 2 vCPUs (AMD EPYC).", "searches for saddles and their ends with a learned potential, and not DFT (267 atoms): 39 s on one shared H100.", "r²SCAN single point in our DFT code, 2 runs (267 atoms): 180 to 231 s each on 16 vCPUs (Intel Xeon).", "r²SCAN relaxation of a reaction's end in our DFT code, 5 runs (265 to 267 atoms): 199 to 546 s each on 16 vCPUs (AMD EPYC, Intel Xeon).", "r²SCAN elastic band in our DFT code (267 atoms): 2,722 s on 32 vCPUs (Intel Xeon).", "HSE06 relaxation in our DFT code (266 atoms): 25 s on one H100.", "HSE06 single point with a search for lower states in our DFT code (266 atoms): 35 s on one H200.", "HSE06 relaxation of a reaction's end in our DFT code, 2 runs (267 atoms): 21 to 27 s each on one H200.", "HSE06 elastic band in our DFT code (267 atoms): 205 s on one H200.", "HSE06 single point with a search for lower states in our DFT code, 3 runs (267 atoms): 935 to 2,297 s each on 32 vCPUs (AMD EPYC, Intel Xeon).", "HSE06 relaxation of a reaction's end in our DFT code (265 atoms): 551 s on 32 vCPUs (Intel Xeon).", "HSE06 single point with a search for lower states in our DFT code (265 atoms): 39 s on one H100.", "HISS single point with a search for lower states in our DFT code, 3 runs (267 atoms): 1,288 to 1,580 s each on 32 vCPUs (Intel Xeon).", "HISS single point with a search for lower states in our DFT code, 2 runs (265 to 266 atoms): 54 to 73 s each on one H100.", "RPBE single point with a search for lower states in our DFT code, 5 runs (265 to 267 atoms): 142 to 326 s each on 16 vCPUs (AMD EPYC, Intel Xeon).", "r²SCAN+rVV10 single point with a search for lower states in our DFT code, 5 runs (265 to 267 atoms): 160 to 593 s each on 16 vCPUs (AMD EPYC, Intel Xeon).", "LC-ωPBE single point with a search for lower states in our DFT code, 2 runs (267 atoms): 2,250 to 3,490 s each on 32 vCPUs (AMD EPYC, Intel Xeon).", "LC-ωPBE single point with a search for lower states in our DFT code (266 atoms): 67 s on one H200.", "LC-ωPBE single point with a search for lower states in our DFT code, 2 runs (265 to 267 atoms): 84 to 92 s each on one H100.", "r²SCAN displacements of hydrogen in our DFT code, 3 runs (267 atoms): 540 to 908 s each on 16 vCPUs (AMD EPYC, Intel Xeon)."]}